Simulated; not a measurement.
{"formula": "Y3Ni8Pt", "space_group": "R3m", "property": "electric field gradients and quadrupole couplings", "method": {"name": "r²SCAN", "program": "our DFT code", "known_error": "These runs use our DFT code's usual PAW data, as the ground state did."}, "notes": ["The gradients are for atoms at rest. Vzz is the tensor's principal value of largest size. A coupling is the size of eQVzz/h, for the isotope's tabulated quadrupole moment Q (Stone, IAEA, INDC(NDS)-0833, 2021). A site's number counts its element's sites in the structure's order.", "Spin–orbit coupling is left out, which can move the gradients at and beside Pt. In our tests it moved some heavy elements' by next to nothing, and Bi's in Bi₂Se₃ by over half.", "We haven't compared a gradient at Pt with measurement, so the known error doesn't cover it.", "The gradients are those of the magnetic state, whose order, uneven filling of the orbitals or slight distortion can give a site a gradient or an asymmetry that the structure's symmetry forbids. Where it makes a site's atoms differ, the largest is given. An NQR line leaves out the hyperfine field of that order, which would split it."], "caution": "Some of these results are doubtful; see the notes after them.", "structure": {"cell": {"a": 4.944, "c": 24.374}, "sites": [["Y", "3a", 0, 0, 0], ["Y", "3a", 0, 0, 0.1309], ["Y", "3a", 0, 0, 0.5189], ["Ni", "3a", 0, 0, 0.3198], ["Ni", "3a", 0, 0, 0.82], ["Ni", "9b", 0.1682, 0.8318, 0.4023], ["Ni", "9b", 0.1687, 0.8313, 0.9037], ["Pt", "3a", 0, 0, 0.6382]], "relaxed_in": "r²SCAN", "starting_structure": "a calculated one from the Alexandria database"}, "values": {"sites": {"Y1": {"Vzz_1e21_V_per_m2": 7.07, "asymmetry": 0.0}, "Y2": {"Vzz_1e21_V_per_m2": -0.01}, "Y3": {"Vzz_1e21_V_per_m2": -2.7, "asymmetry": 0.0}, "Ni1": {"Vzz_1e21_V_per_m2": 1.75, "asymmetry": 0.0, "isotope": "61Ni", "quadrupole_coupling_size_MHz": 6.87, "highest_NQR_line_MHz": 3.43}, "Ni2": {"Vzz_1e21_V_per_m2": -3.55, "asymmetry": 0.0, "isotope": "61Ni", "quadrupole_coupling_size_MHz": 13.9, "highest_NQR_line_MHz": 6.95}, "Ni3": {"Vzz_1e21_V_per_m2": 3.48, "asymmetry": 0.27, "isotope": "61Ni", "quadrupole_coupling_size_MHz": 13.6, "highest_NQR_line_MHz": 6.9}, "Ni4": {"Vzz_1e21_V_per_m2": 2.61, "asymmetry": 0.46, "isotope": "61Ni", "quadrupole_coupling_size_MHz": 10.2, "highest_NQR_line_MHz": 5.3}, "Pt": {"Vzz_1e21_V_per_m2": -0.67, "asymmetry": 0.0, "Vzz_axis": "along c (towards a neighbouring Y)"}}}, "ground_state": {"method": "r²SCAN", "program": "our DFT code", "energy_above_hull_meV_per_atom": 93, "magnetic_order": "ferromagnetic"}, "notes_on_the_results": {"notes": ["At Pt, a coarser mesh of k-points changes the gradient by 6%.", "By Löwdin's projections in our DFT code, Pt's d orbitals hold 9.11 electrons, and dxy + dx²−y² − (dxz + dyz)/2 − dz² is +0.02, with z along the axis of Vzz. These counts move charge from anions to cations, so they compare only between sites with like neighbours, and to about 0.03 electron. A positive imbalance makes Vzz more positive, but uneven p orbitals, which aren't counted, often outweigh it.", "The gradient at Pt is what is left of large parts that cancel.", "The gradient at Ni1, Ni2, Ni3 and Ni4 is less sure than the known error says. In our repeats of gradients over 0.3 × 10²¹ V/m² that passed our other checks, our DFT code's and VASP's sizes differed by over a quarter at 17 of 48 sites of Ni, against 4% of the sites of most other elements.", "At Y1, Y2, Y3, Ni1, Ni2, Ni3 and Ni4, a coarser mesh of k-points may change the gradient by up to a quarter, or by 0.04 × 10²¹ V/m² where it is small.", "At Y2 the asymmetry comes out as 0.00. Only Vzz is given as a value, and it shows only that the gradient is near zero, since in a metal so small a one may be mostly the k-mesh's noise.", "The remaining notes are on the crystal's structure and ground state.", "DFT often gives a metal weak moments that the real one lacks, so this one's may not be real."]}, "run_times": {"this_property": ["Our DFT code, r²SCAN single point with electric field gradients (12 atoms, 1,323 k-points, spin-polarised): 81 s on 16 vCPUs (Intel Xeon).", "Our DFT code, r²SCAN single point with electric field gradients on a coarser k-mesh as a check (12 atoms, 500 k-points, spin-polarised): 3.6 min on 4 vCPUs (Intel Xeon).", "Our DFT code, r²SCAN single point (12 atoms, 500 k-points, spin-polarised): 31 s on 16 vCPUs (AMD EPYC).", "Together these used 44 vCPU-minutes."]}}